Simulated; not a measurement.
{"formula": "CuFe2S3", "space_group": "Pnma", "property": "relaxed structure and ground state", "method": {"name": "PBEsol", "program": "dft", "in_general": "The crystal is relaxed with density functional theory in a plane-wave PAW code, using PBEsol, a GGA functional, with spin. DFT starts from a learned potential's guess (PET-MAD or PET-OMat) where that lies near the starting structure, and from the starting structure too where the guess goes far. A few collinear magnetic orders are tried wherever a moment survives, and the relaxation keeps the starting symmetry unless such an order lowers it. All this is at 0 K, for perfectly ordered crystals, without zero-point energy, spin–orbit coupling, a Hubbard U or long-range dispersion forces.", "caveats": ["The ground state's runs didn't search the filling of the open d or f shell, so a state of lower energy, perhaps with a gap, may have been missed."]}, "values": {"volume_Å3_per_atom": 14.85, "density_g_per_cm3": 5.06, "formation_energy_eV_per_atom": -0.399, "band_gap_eV": 0.0, "magnetic_order": "antiferromagnetic", "net_spin_moment_μB_per_formula_unit": 0.0, "largest_atomic_spin_moment_μB": 0.99}, "structure": {"cell": {"a": 5.876, "b": 9.617, "c": 6.308}, "sites": [["Cu", "4c", 0.2525, 0.25, 0.0609], ["Fe", "8d", 0.1375, 0.0992, 0.5464], ["S", "4c", 0.3629, 0.25, 0.4013], ["S", "8d", 0.2, 0.5702, 0.3391]], "relaxed_in": "PBEsol", "starting_structure": "a measured one from the Crystallography Open Database", "before_relaxation": {"space_group": "Pnma", "cell": {"a": 6.22, "b": 11.1, "c": 6.46}, "sites": [["Cu", "4c", 0.1227, 0.25, 0.0836], ["Fe", "8d", 0.1366, 0.0871, 0.5852], ["S", "4c", 0.2577, 0.25, 0.4143], ["S", "8d", 0.233, 0.5846, 0.4116]]}}, "measured": ["The calculation began from the structure of COD 9001495 (McCammon et al., American Mineralogist 77, 937, 1992)."], "notes_on_the_results": {"notes": ["Relaxed CuFe₂S₃: space group Pnma, 24 atoms in the primitive cell, 14.85 Å³ per atom, 5.06 g/cm³", "Neighbours: Cu has 4 S (3 at 2.24 and 1 at 2.30 Å) and 2 Fe at 2.77 Å [CuS₄, with angles of 101 and 124°]. Fe has 4 S at 2.10 to 2.17 Å, 2 Fe at 2.57 and 2.90 Å and 1 Cu at 2.77 Å [FeS₄, with angles of 96 to 143°]. S1 has 2 Fe at 2.17 Å and 2 Cu at 2.24 and 2.30 Å. S2 has 3 Fe (1 at 2.10, 1 at 2.12 and 1 at 2.13 Å) and 1 Cu at 2.24 Å. The shortest Cu–Cu distance is 3.78 Å.", "DFT ends in this structure from a learned potential's guess, which lay near the starting structure.", "Formation energy: −0.399 eV per atom, from fcc Cu (space group Fm-3m), hcp Fe (space group P6_3/mmc, antiferromagnetic in PBEsol, unlike the real metal; PBEsol puts this form 37 meV per atom lower than bcc Fe) and orthorhombic S₈ (space group Fddd).", "Magnetism: antiferromagnetic, with no net moment. Spins are parallel out to 2.57 Å, and opposed in all of the Fe–Fe pairs at 2.90 Å and in all at 3.91 Å. The moments within atomic spheres, whose radii are about 0.4 of each atom's shortest bond and so grow with it, are Fe ±0.99 μB. DFT often gives a metal weak moments that the real one lacks, so these may not be real.", "This is the lowest state found from 46 collinear starts. On the structure relaxed from parallel spins, rougher runs with fewer k-points give the states these energies in meV per Fe, by the share of Fe–Fe pairs that are opposed: this order (all at 2.90 Å and all at 3.88 Å), −5.9; none at 2.90 Å and all at 3.88 Å (0.5 μB on Fe), −2.2; no moments, 0. With each relaxed and with the full k-points, this state lies 9.6 meV per Fe below the state without moments.", "Band gap (PBEsol): none, so it is a metal. The density of states at the Fermi level, averaged over about 0.1 eV, is 0.64 per eV per atom."]}, "run_times": {"this_calculation": ["PBEsol single point, 9 runs (24 atoms): from 10 s (90 k-points, light settings) to 64 s (90 k-points, spin-polarised, light settings) on 4 vCPUs, summing to 5.1 min.", "PBEsol single point, 22 runs: from 16 s (24 atoms, 90 k-points, spin-polarised, light settings) to 74 s (48 atoms, 48 k-points, spin-polarised, light settings) on 16 vCPUs, summing to 12 min.", "PBEsol relaxation, 11 runs (24 atoms): from 9 s (120 k-points, 3 steps) to 77 s (90 k-points, spin-polarised, 16 steps) on 16 vCPUs, summing to 7.6 min.", "PBEsol single point, 22 runs (spin-polarised, light settings): from 63 s to 10 min (both of those: 24 atoms, 90 k-points) on 16 vCPUs, summing to 1.9 h.", "PBEsol single point with band energies (24 atoms, 240 k-points, bands at 198 k-points, spin-polarised): 58 s on 16 vCPUs (AMD EPYC).", "Together these used 36 vCPU-hours."]}}